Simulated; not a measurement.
{"formula": "Au4Be3", "space_group": "I4/mmm", "property": "relaxed structure and formation energy", "method": {"name": "r²SCAN", "program": "our DFT code", "known_error": "On alloys and other crystals with few anions or none in our tests, it missed measured formation enthalpies by 0.05 eV per atom and volumes by 1.5% on average. Its competing phases and elements may have used any of our builds. Put on one zero, their energies agreed within 0.13 meV per atom in nine of ten, but about one magnetic run in fifty ended in another state."}, "notes": ["A learned potential took the relaxation's first steps, and DFT finished it. No distortion of lower symmetry was looked for, except any that an order of spins or orbitals brings, so the crystal may be unstable against one.", "The values with spin–orbit coupling rest on a further run, with no atom moved. All the others leave it out. In our tests on six compounds, our DFT code and VASP differed by 0.01 eV per atom on average in the coupling's effect on the formation energy.", "The hull is built from a list of measured and predicted phases of these elements, in the same method. Most of those were relaxed by a learned potential and then loosely by DFT, which in a few left the potential's cell as it was.", "In our tests the cohesive energies of 22 transition metals missed by 0.4 eV per atom on average, and a compound carries its elements' errors in proportion.", "The states at the Fermi level are averaged over about 0.1 eV.", "A label such as Au1 counts that element's sites, in the structure's order.", "The formation energy is relative to fcc Au and hcp Be.", "Our list of phases has no other structure of this formula, so none was compared."], "structure": {"cell": {"a": 2.96, "c": 21.587}, "sites": [["Au", "4e", 0, 0, 0.1666], ["Au", "4e", 0, 0, 0.4345], ["Be", "2a", 0, 0, 0], ["Be", "4e", 0, 0, 0.2782]], "relaxed_in": "r²SCAN", "before_relaxation": {"source": "a calculated one from the Alexandria database", "space_group": "I4/mmm", "cell": {"a": 2.984, "c": 21.777}, "sites": [["Au", "4e", 0, 0, 0.1671], ["Au", "4e", 0, 0, 0.4347], ["Be", "2a", 0, 0, 0], ["Be", "4e", 0, 0, 0.2777]]}}, "values": {"formation_energy_eV_per_atom": -0.12, "energy_above_hull_meV_per_atom": 6, "cohesive_energy_eV_per_atom": 3.7, "band_gap_eV": 0.0, "states_at_fermi_level_per_eV_per_atom": 0.21, "unenhanced_sommerfeld_coefficient_mJ_per_K2_per_mol_of_atoms": 0.5, "density_g_per_cm3": 14.31, "volume_Å3_per_atom": 13.51, "magnetic_order": "none", "formation_energy_with_spin_orbit_eV_per_atom": -0.141, "band_gap_with_spin_orbit_eV": 0.0, "states_at_fermi_level_with_spin_orbit_per_eV_per_atom": 0.21, "dimensions_of_bonding": 3, "is_polar": false, "nearest_neighbours_Å": {"Au–Be": 2.41}, "neighbours": {"Au1": "5 Be at 2.41 Å and 8 Au (4 at 2.96 and 4 at 3.02 Å)", "Au2": "4 Be at 2.53 Å and 9 Au (1 at 2.83, 4 at 2.96 and 4 at 3.02 Å)", "Be1": "8 Au at 2.53 Å [cube]", "Be2": "5 Au at 2.41 Å and 4 Be at 2.42 Å"}, "lowest_mixture_of_other_formulas": [{"formula": "AuBe", "space_group": "P2_13", "share_of_atoms": 0.571, "formation_energy_eV_per_atom": -0.131, "structure_is_from": "the Materials Project"}, {"formula": "Au2Be", "space_group": "I4/mmm", "share_of_atoms": 0.429, "formation_energy_eV_per_atom": -0.119, "structure_is_from": "the Materials Project"}], "energy_above_that_mixture_meV_per_atom": 6}, "notes_on_the_results": {"notes": ["The relaxed crystal is itself among the listed phases, one from Alexandria.", "No lower state came from starting with parallel spins."]}, "run_times": {"relaxation_and_ground_state": ["The learned potential PET-MAD, first guess at the structure, which DFT may not use (7 atoms): 16 s on 4 vCPUs (AMD EPYC).", "Our DFT code, r²SCAN single point, 5 runs (7 atoms): from 5 s (324 k-points, light settings) to 10 s (1,152 k-points) on 4 vCPUs (Intel Xeon), summing to 39 s.", "Our DFT code, r²SCAN relaxation (7 atoms, 400 k-points, 9 steps): 13 s on 4 vCPUs (Intel Xeon).", "Our DFT code, r²SCAN relaxation (7 atoms, 1,152 k-points, 4 steps): 4 s on 16 vCPUs (AMD EPYC).", "Our DFT code, r²SCAN single point with band energies (7 atoms, 484 k-points, bands at 198 k-points): 13 s on 4 vCPUs (Intel Xeon).", "Our DFT code, r²SCAN single point with density of states (7 atoms, 200 k-points, 1,600-point k-mesh for the density of states): 11 s on 4 vCPUs (Intel Xeon).", "Our DFT code, r²SCAN+SOC single point with density of states (7 atoms, 200 k-points, 1,600-point k-mesh for the density of states): 21 s on 16 vCPUs (Intel Xeon).", "Together these used 13 vCPU-minutes."]}}